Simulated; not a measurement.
{"material": "CuZn(110) on Nb₂O₅(111) (B-type pentoxide structure)", "family": "metal films on oxides and halides", "design": {"metal": "CuZn(110)", "substrate": "Nb2O5(111)"}, "interface": "CuZn(110) on Nb₂O₅(111) (B-type pentoxide structure)", "metal_structure": "caesium chloride", "model": "A clean film on a clean face, at 0 K. It is strained to a common cell with at least six of its atoms to a layer, and never to a smaller one or a multiple of that, even where the two lattices match, so it usually meets the face at many different sites. The work of adhesion is the work to part them, or twice the metal's surface energy if that is less. The contact angle follows from it by the Young–Dupré equation.", "method": "r²SCAN+rVV10 with PAW at 450 eV, in the DFT code. The learned potential PET-MAD searched for the face's reconstruction and the film's placing, and DFT relaxed the lowest that it found, with the ceramic's lower half held and the film's outer layers rigid. There is no dipole correction. Each material's crystal and surface energy, and an insulator's band edges, were calculated once beforehand, and aren't among this design's timed runs.", "check_against_measurements": {"summary": "The work of adhesion was compared with published wetting, mostly read at second hand (Harding 1970, Ogino 1973, Li 1992, Gladkikh 2015, and others). Nearly all is of liquid drops, whose works were divided by 0.78, the median ratio of the liquids' measured tensions to the calculated surface energies. On 46 pairs, changes were 0.73 J/m² off, against 0.84 for predicting none, but changes of substrate alone were no better than predicting none, and Fe, Co and Ni on silica came out about 1 J/m² too low. So the least change is supported only for a change of metal. A single contact angle, fitted to all pairs, does better, at 0.60. Pairs that reacted in the laboratory were left out, though some are allowed here, such as Ti on MgO. The angle was not scored, and the height and the barrier are unchecked. Three pairs that were found later, on Y₂O₃ and BaTiO₃, were missed by 0.4 to 0.6 J/m², and leave those figures nearly as they are. Only 16 of the listed crystals were compared, so the rest are unchecked, as are films of Sb, Bi and compounds.", "properties": {"work of adhesion": {"bar": "missed, with an error in a change of 0.73 J/m² where at most 0.45 was allowed, and 73% of signs right where 80% were needed", "least_change_taken_as_resolved": "0.8 J/m²"}}, "failed": {"a work of adhesion's change between two substrates": "an error in a change of 0.68 J/m², against a bar of 0.45 and 0.60 for predicting no change"}}, "known_limit": "The work to part is the strained film's, while the metal's surface energy is the unstrained one. The contact angle, the cap on the work of adhesion and any interface energy therefore mix the two, and may be biased where the strain changes the film's area by over 5%, as it does in this cell. The size of that bias wasn't calculated.", "warnings": ["A barrier below about 1 eV may be no barrier at all, since r²SCAN's Fermi level stops near its own conduction edge, which lies up to 0.8 eV below HSE06's.", "There is no Hubbard U, and no spin unless the metal is a magnet, so electrons that pass to the oxide's cations are poorly described.", "The film is perfectly ordered, and none of its elements is let gather at a face. Its contact angle is only formal."], "work_of_adhesion_J_per_m2": 0.6, "work_to_part_J_per_m2": 0.6, "work_to_part_before_sides_relax_J_per_m2": 1.15, "work_to_part_by_PET_MAD_J_per_m2": 0.44, "given_back_as_sides_relax_J_per_m2": {"film": 0.13, "ceramic": 0.42}, "contact_angle_degrees": 129, "metal_surface_energy_J_per_m2": 1.61, "ceramic_surface_energy_mean_of_both_faces_J_per_m2": 0.99, "first_layer_above_highest_ceramic_atom_angstrom": 1.75, "first_layer_to_nearest_ceramic_atom": {"Cu–O": {"least_angstrom": 2.06, "mean_angstrom": 2.63, "film_atoms": 9, "film_atoms_near_the_least": 3, "near_means_within_angstrom": 0.35}, "Cu–Nb": {"least_angstrom": 2.82, "mean_angstrom": 3.47, "film_atoms": 9, "film_atoms_near_the_least": 3, "near_means_within_angstrom": 0.35}, "Zn–O": {"least_angstrom": 2.04, "mean_angstrom": 2.49, "film_atoms": 9, "film_atoms_near_the_least": 5, "near_means_within_angstrom": 0.35}, "Zn–Nb": {"least_angstrom": 2.88, "mean_angstrom": 3.36, "film_atoms": 9, "film_atoms_near_the_least": 3, "near_means_within_angstrom": 0.35}}, "in_the_top_angstrom_of_a_cell_of_the_bare_face": "5 O and 2 Nb", "area_angstrom2": 100.8, "film_principal_strains": [-0.0047, -0.0582], "angle_as_laid_between_film_shortest_in_plane_bond_and_face_shortest_repeat_degrees": 19.4, "k_mesh": [4, 2, 1], "electron_barrier_with_HSE06_edges_eV": 0.52, "ceramic_HSE06_gap_on_its_mesh_eV": 4.18, "barrier_range_over_the_middle_atoms_eV": 0.36, "barrier_definition": "The bulk's HSE06 conduction edge, lined up on the electrostatic potential at the slab's middle atoms, less the slab's r²SCAN+rVV10 Fermi level. The range is the span of those atoms' line-ups. That span is between single sites of a thin, relaxed slab, and isn't the mean's error. In 173 test designs the innermost atoms alone moved the mean by at most about 0.25 eV.", "bulk_HSE06_and_r2SCAN_edges_seconds_on_16_CPUs": 34, "crystals": ["Nb₂O₅ is indexed in C2/c, with a = 12.775 Å, b = 4.868 Å, c = 5.549 Å, β = 105.1°, as DFT relaxed it. It started from the Crystallography Open Database's entry 1528678, which PET-MAD relaxed first.", "CuZn is indexed in Pm-3m, with a = 2.906 Å, as DFT relaxed it. It started from the Crystallography Open Database's entry 9008814, which PET-MAD relaxed first."], "structure_relaxed_by_PET_MAD": {"cell_angstrom": [[6.835, 0.0, 0.0], [-0.772, 14.743, 0.0], [0.0, 0.0, 28.735]], "elements": ["O", "O", "O", "O", "O", "O", "O", "O", "Nb", "Nb", "Nb", "Nb", "O", "O", "O", "O", "Nb", "Nb", "Nb", "Nb", "O", "O", "O", "O", "O", "O", "O", "O", "O", "O", "O", "O", "O", "O", "O", "O", "Nb", "Nb", "Nb", "Nb", "O", "O", "O", "O", "Nb", "Nb", "Nb", "Nb", "O", "O", "O", "O", "O", "O", "O", "O", "O", "O", "O", "O", "O", "O", "O", "O", "Nb", "Nb", "Nb", "Nb", "O", "O", "O", "O", "Nb", "Nb", "Nb", "Nb", "O", "O", "O", "O", "O", "O", "O", "O", "Zn", "Zn", "Zn", "Zn", "Zn", "Zn", "Zn", "Zn", "Zn", "Cu", "Cu", "Cu", "Cu", "Cu", "Cu", "Cu", "Cu", "Cu", "Zn", "Zn", "Zn", "Zn", "Zn", "Zn", "Zn", "Zn", "Zn", "Cu", "Cu", "Cu", "Cu", "Cu", "Cu", "Cu", "Cu", "Cu", "Zn", "Zn", "Zn", "Zn", "Zn", "Zn", "Zn", "Zn", "Zn", "Cu", "Cu", "Cu", "Cu", "Cu", "Cu", "Cu", "Cu", "Cu", "Zn", "Zn", "Zn", "Zn", "Zn", "Zn", "Zn", "Zn", "Zn", "Cu", "Cu", "Cu", "Cu", "Cu", "Cu", "Cu", "Cu", "Cu"], "positions_angstrom": [[2.577, 1.034, 5.5], [2.191, 8.405, 5.5], [-0.389, 14.46, 5.932], [-0.003, 7.089, 5.932], [0.567, 2.934, 6.226], [0.181, 10.305, 6.226], [4.447, 2.813, 6.386], [4.061, 10.184, 6.386], [2.459, 2.632, 6.434], [2.073, 10.003, 6.434], [2.106, 6.618, 6.453], [1.72, 13.99, 6.453], [2.406, 4.895, 5.97], [2.02, 12.266, 5.97], [5.759, 5.018, 7.196], [5.373, 12.39, 7.196], [5.933, 3.211, 7.415], [5.547, 10.582, 7.415], [5.808, 6.946, 7.417], [5.422, 14.318, 7.417], [3.912, 7.046, 7.075], [3.526, 14.417, 7.075], [1.11, 6.429, 7.998], [0.724, 13.801, 7.998], [2.33, 2.026, 8.12], [1.944, 9.398, 8.12], [6.578, 1.318, 8.31], [6.192, 8.69, 8.31], [0.539, 3.811, 9.027], [0.153, 11.182, 9.027], [4.784, 3.158, 9.089], [4.398, 10.53, 9.089], [5.743, 6.174, 9.51], [5.357, 13.545, 9.51], [2.858, 5.498, 9.834], [2.472, 12.87, 9.834], [0.945, 5.501, 9.843], [0.559, 12.872, 9.843], [1.108, 1.869, 9.9], [0.722, 9.241, 9.9], [1.449, 0.139, 10.266], [1.063, 7.511, 10.266], [4.326, 0.739, 10.394], [3.94, 8.11, 10.394], [4.294, 6.356, 10.727], [3.912, 13.747, 10.733], [4.48, 2.739, 10.784], [4.062, 10.091, 10.775], [2.553, 2.71, 10.845], [2.148, 10.094, 10.852], [6.458, 2.112, 11.151], [6.077, 9.482, 11.159], [0.561, 5.051, 11.59], [0.19, 12.441, 11.615], [4.838, 4.444, 11.689], [4.462, 11.795, 11.688], [5.609, 6.945, 12.341], [5.178, 14.32, 12.367], [3.014, 6.294, 12.42], [2.592, 13.599, 12.42], [4.416, 1.847, 12.91], [4.032, 9.224, 12.93], [1.445, 1.222, 13.139], [1.117, 8.59, 13.235], [6.345, 1.237, 13.285], [6.006, 8.615, 13.171], [6.256, 4.978, 13.228], [5.849, 12.341, 13.174], [6.496, 3.221, 13.684], [6.148, 10.614, 13.626], [2.615, 3.73, 14.1], [2.208, 11.081, 14.155], [2.91, 1.873, 14.015], [2.583, 9.234, 14.112], [2.822, 5.708, 14.081], [2.391, 13.078, 14.093], [0.838, 5.773, 14.204], [0.372, 13.202, 14.308], [4.746, 5.354, 14.434], [4.32, 12.691, 14.41], [6.237, 0.748, 15.043], [5.781, 8.217, 14.951], [2.563, 14.878, 14.879], [3.036, 7.483, 14.996], [0.254, 4.129, 16.87], [2.362, 5.664, 17.086], [0.009, 9.132, 16.491], [4.618, 7.461, 16.524], [2.156, 10.733, 16.604], [-0.074, 13.807, 16.297], [4.395, 12.277, 16.443], [2.118, 15.671, 16.804], [4.918, 2.584, 16.886], [0.525, 1.666, 16.774], [2.594, 3.322, 16.399], [0.096, 6.61, 17.042], [4.753, 5.009, 16.661], [2.277, 8.311, 16.944], [-0.167, 11.458, 17.118], [4.45, 9.936, 17.09], [2.134, 13.08, 17.163], [4.479, 14.789, 16.934], [1.524, 2.518, 18.941], [3.649, 4.177, 18.915], [1.206, 7.454, 19.064], [5.802, 5.791, 19.033], [3.369, 9.111, 19.119], [0.916, 12.37, 19.168], [5.557, 10.746, 19.161], [3.22, 14.037, 19.09], [5.42, 15.632, 19.06], [5.999, 3.33, 19.069], [1.295, 4.96, 19.172], [5.715, 8.296, 18.718], [3.559, 6.702, 18.934], [1.044, 9.918, 18.946], [5.494, 13.185, 18.55], [3.246, 11.566, 18.952], [0.845, 14.774, 18.689], [3.849, 1.714, 19.085], [0.211, 4.217, 21.18], [2.404, 5.855, 21.18], [-0.046, 9.132, 21.18], [4.597, 7.494, 21.18], [2.147, 10.77, 21.18], [-0.303, 14.046, 21.18], [4.339, 12.408, 21.18], [1.889, 15.684, 21.18], [4.854, 2.579, 21.18], [0.34, 1.76, 21.18], [2.533, 3.398, 21.18], [0.083, 6.674, 21.18], [4.725, 5.036, 21.18], [2.275, 8.313, 21.18], [-0.175, 11.589, 21.18], [4.468, 9.951, 21.18], [2.018, 13.227, 21.18], [4.211, 14.865, 21.18], [1.436, 2.579, 23.235], [3.629, 4.217, 23.235], [1.179, 7.494, 23.235], [5.822, 5.856, 23.235], [3.372, 9.132, 23.235], [0.922, 12.408, 23.235], [5.564, 10.77, 23.235], [3.114, 14.046, 23.235], [5.307, 15.684, 23.235], [5.95, 3.398, 23.235], [1.308, 5.036, 23.235], [5.693, 8.312, 23.235], [3.5, 6.674, 23.235], [1.05, 9.951, 23.235], [5.436, 13.227, 23.235], [3.243, 11.589, 23.235], [0.793, 14.865, 23.235], [3.758, 1.76, 23.235]]}, "structure_relaxed_by_DFT": {"cell_angstrom": [[6.835, 0.0, 0.0], [-0.772, 14.743, 0.0], [0.0, 0.0, 28.735]], "elements": ["O", "O", "O", "O", "O", "O", "O", "O", "Nb", "Nb", "Nb", "Nb", "O", "O", "O", "O", "Nb", "Nb", "Nb", "Nb", "O", "O", "O", "O", "O", "O", "O", "O", "O", "O", "O", "O", "O", "O", "O", "O", "Nb", "Nb", "Nb", "Nb", "O", "O", "O", "O", "Nb", "Nb", "Nb", "Nb", "O", "O", "O", "O", "O", "O", "O", "O", "O", "O", "O", "O", "O", "O", "O", "O", "Nb", "Nb", "Nb", "Nb", "O", "O", "O", "O", "Nb", "Nb", "Nb", "Nb", "O", "O", "O", "O", "O", "O", "O", "O", "Zn", "Zn", "Zn", "Zn", "Zn", "Zn", "Zn", "Zn", "Zn", "Cu", "Cu", "Cu", "Cu", "Cu", "Cu", "Cu", "Cu", "Cu", "Zn", "Zn", "Zn", "Zn", "Zn", "Zn", "Zn", "Zn", "Zn", "Cu", "Cu", "Cu", "Cu", "Cu", "Cu", "Cu", "Cu", "Cu", "Zn", "Zn", "Zn", "Zn", "Zn", "Zn", "Zn", "Zn", "Zn", "Cu", "Cu", "Cu", "Cu", "Cu", "Cu", "Cu", "Cu", "Cu", "Zn", "Zn", "Zn", "Zn", "Zn", "Zn", "Zn", "Zn", "Zn", "Cu", "Cu", "Cu", "Cu", "Cu", "Cu", "Cu", "Cu", "Cu"], "positions_angstrom": [[2.577, 1.034, 5.5], [2.191, 8.405, 5.5], [-0.389, 14.46, 5.932], [-0.003, 7.089, 5.932], [0.567, 2.934, 6.226], [0.181, 10.305, 6.226], [4.447, 2.813, 6.386], [4.061, 10.184, 6.386], [2.459, 2.632, 6.434], [2.073, 10.003, 6.434], [2.106, 6.618, 6.453], [1.72, 13.99, 6.453], [2.406, 4.895, 5.97], [2.02, 12.266, 5.97], [5.759, 5.018, 7.196], [5.373, 12.39, 7.196], [5.933, 3.211, 7.415], [5.547, 10.582, 7.415], [5.808, 6.946, 7.417], [5.422, 14.318, 7.417], [3.912, 7.046, 7.075], [3.526, 14.417, 7.075], [1.11, 6.429, 7.998], [0.724, 13.801, 7.998], [2.33, 2.026, 8.12], [1.944, 9.398, 8.12], [6.578, 1.318, 8.31], [6.192, 8.69, 8.31], [0.539, 3.811, 9.027], [0.153, 11.182, 9.027], [4.784, 3.158, 9.089], [4.398, 10.53, 9.089], [5.743, 6.174, 9.51], [5.357, 13.545, 9.51], [2.858, 5.498, 9.834], [2.472, 12.87, 9.834], [0.945, 5.501, 9.843], [0.559, 12.872, 9.843], [1.108, 1.869, 9.9], [0.722, 9.241, 9.9], [1.449, 0.139, 10.266], [1.063, 7.511, 10.266], [4.326, 0.739, 10.394], [3.94, 8.11, 10.394], [4.292, 6.373, 10.75], [3.904, 13.754, 10.762], [4.476, 2.746, 10.802], [4.073, 10.107, 10.795], [2.545, 2.714, 10.829], [2.151, 10.097, 10.836], [6.456, 2.123, 11.11], [6.078, 9.489, 11.111], [0.555, 5.063, 11.574], [0.192, 12.45, 11.59], [4.833, 4.445, 11.655], [4.473, 11.799, 11.649], [5.584, 6.935, 12.327], [5.179, 14.309, 12.345], [2.989, 6.334, 12.376], [2.618, 13.591, 12.4], [4.401, 1.881, 12.866], [4.041, 9.257, 12.852], [1.392, 1.248, 13.171], [1.062, 8.619, 13.18], [6.304, 1.245, 13.297], [5.974, 8.62, 13.227], [6.228, 5.002, 13.227], [5.837, 12.361, 13.198], [6.479, 3.24, 13.647], [6.13, 10.615, 13.611], [2.554, 3.786, 13.866], [2.176, 11.103, 14.048], [2.875, 1.948, 14.007], [2.563, 9.255, 14.039], [2.763, 5.723, 14.038], [2.358, 13.077, 14.096], [0.782, 5.828, 14.198], [0.356, 13.218, 14.263], [4.701, 5.343, 14.379], [4.32, 12.683, 14.373], [6.061, 0.765, 15.013], [5.703, 8.183, 14.956], [2.537, 14.909, 14.78], [2.948, 7.516, 14.875], [0.342, 3.991, 16.814], [2.523, 5.511, 17.029], [0.1, 8.965, 16.645], [4.766, 7.302, 16.761], [2.257, 10.549, 16.589], [-0.038, 13.737, 16.454], [4.449, 12.19, 16.418], [2.128, 15.422, 16.715], [5.015, 2.474, 16.812], [0.575, 1.544, 16.855], [2.674, 3.093, 16.571], [0.262, 6.44, 16.892], [4.846, 4.874, 16.466], [2.397, 8.088, 16.778], [-0.087, 11.358, 17.017], [4.578, 9.828, 16.994], [2.172, 12.904, 17.081], [4.528, 14.678, 16.904], [1.602, 2.417, 18.93], [3.738, 4.045, 18.838], [1.287, 7.339, 18.928], [5.87, 5.65, 18.847], [3.436, 8.965, 18.968], [0.979, 12.255, 19.08], [5.634, 10.622, 19.059], [3.245, 13.906, 18.999], [5.459, 15.508, 19.004], [6.082, 3.195, 18.996], [1.364, 4.854, 19.065], [5.807, 8.168, 18.872], [3.609, 6.537, 18.975], [1.137, 9.811, 18.884], [5.522, 13.052, 18.61], [3.319, 11.426, 18.854], [0.895, 14.671, 18.717], [3.904, 1.581, 18.904], [0.196, 4.202, 21.071], [2.388, 5.84, 21.071], [-0.062, 9.116, 21.071], [4.581, 7.478, 21.071], [2.131, 10.755, 21.071], [-0.319, 14.031, 21.071], [4.324, 12.393, 21.071], [1.874, 15.669, 21.071], [4.838, 2.564, 21.071], [0.324, 1.745, 21.071], [2.517, 3.383, 21.071], [0.067, 6.659, 21.071], [4.71, 5.021, 21.071], [2.26, 8.298, 21.071], [-0.19, 11.574, 21.071], [4.452, 9.936, 21.071], [2.002, 13.212, 21.071], [4.195, 14.85, 21.071], [1.421, 2.564, 23.126], [3.613, 4.202, 23.126], [1.163, 7.478, 23.126], [5.806, 5.84, 23.126], [3.356, 9.116, 23.126], [0.906, 12.393, 23.126], [5.549, 10.755, 23.126], [3.099, 14.031, 23.126], [5.291, 15.669, 23.126], [5.935, 3.383, 23.126], [1.292, 5.021, 23.126], [5.677, 8.297, 23.126], [3.485, 6.659, 23.126], [1.035, 9.936, 23.126], [5.42, 13.212, 23.126], [3.227, 11.574, 23.126], [0.777, 14.85, 23.126], [3.742, 1.745, 23.126]]}, "run_times": ["search of a film's placings with PET-MAD (156 atoms): 161 s on 16 vCPUs (Intel Xeon).", "r²SCAN+rVV10 relaxation of a slab, 5 runs (72 to 156 atoms): 51 to 947 s each on 16 vCPUs (AMD EPYC).", "r²SCAN+rVV10 levels of a slab (156 atoms): 135 s on 16 vCPUs (AMD EPYC)."]}